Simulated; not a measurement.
{"formula": "Ce15B8N25", "space_group": "R-3c", "property": "the band gap in the modified Becke–Johnson potential, a semilocal stand-in for a hybrid", "method": {"name": "the mBJ potential, starting from the crystal as relaxed in r²SCAN", "program": "VASP 6.6.1", "in_general": "Tran and Blaha's potential (2009) is made for gaps. It is self-consistent on the ground state's structure and magnetic order, without spin–orbit coupling. In our tests against measured gaps, it erred by 0.2 eV without bias for 29 common s–p semiconductors, where r²SCAN was 0.55 too low. mBJ averaged 0.7 too low for wide-gap insulators, 0.4 for empty d shells and 1.3 for copper(I). Open d shells can be far off. VASP gives the potential and its levels, and our own scripts find the band edges."}, "structure": {"cell": {"a": 14.226, "c": 20.911}, "sites": [["Ce", "18e", 0.1501, 0, 0.25], ["Ce", "36f", 0.0019, 0.2612, 0.8376], ["Ce", "36f", 0.0182, 0.1605, 0.0705], ["B", "12c", 0, 0, 0.1653], ["B", "36f", 0.0257, 0.4637, 0.6266], ["N", "6b", 0, 0, 0], ["N", "36f", -0.0006, 0.2074, 0.9541], ["N", "36f", 0.0083, 0.4834, 0.4218], ["N", "36f", 0.0191, 0.1096, 0.8328], ["N", "36f", 0.0488, 0.4549, 0.8216]], "relaxed_in": "r²SCAN", "starting_structure": "a measured one from the Crystallography Open Database"}, "values": {"band_gap_in_mBJ_in_eV": null, "excess_of_the_least_direct_gap_over_the_band_gap_in_mBJ_in_eV": null}, "notes_on_the_results": {"notes": ["Band gap in mBJ, by VASP, on the structure and in the magnetic order that r²SCAN gave: not settled, since the electrons did not reach self-consistency."]}, "run_times": {"this_calculation": ["VASP, mBJ ground state and band-edge search, including its r²SCAN start, with its SCF unconverged (96 atoms, 3×3×3 k-mesh, spin-polarised): 9.7 h on 60 vCPUs (AMD EPYC)."]}}